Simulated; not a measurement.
{"formula": "Cd4ZnTe5", "space_group": "R3m", "property": "Seebeck coefficient against doping and temperature", "of": {"carriers": "holes"}, "method": {"name": "Boltzmann equation at a constant relaxation time, on HSE06's bands with spin–orbit coupling, as our own script fitted them to its levels and r²SCAN's", "program": "The DFT code and BoltzTraP2 26.3.1", "known_error": "In our tests on 16 doped crystals with gaps under 1 eV in r²SCAN, it missed 66 measured coefficients by 20 μV/K in the median, and nine in ten by under 70. Our checks add no k-points between the lines that a note describes, so a value can occasionally be off by several times what they show, above all where many bands cross near an edge, as in a supercell."}, "notes": ["Each mass is that of one parabolic band with as many holes and the same conductivity or Seebeck coefficient.", "The values without an axis are for grains of all orientations side by side.", "While one sign of carrier conducts, the coefficient depends on how the relaxation time changes with energy, and not on its length. The second set of values has scattering in proportion to the density of states, which in doped crystals missed measurements by more, nearly always falling short, and sometimes had the wrong sign.", "The highest power factor is sought among the dopings of 10¹⁷ to 10²¹ per cm³ that give the coefficient the carriers' own sign, and leave the Fermi level within 0.5 eV of the gap.", "Doping only moves the Fermi level in the static crystal's bands, which is crude at 10²¹ per cm³. Phonon drag and polarons are left out, and whether the crystal can be so doped or so heated isn't calculated.", "The remaining notes are on the crystal's structure and ground state.", "Without spin–orbit coupling, a narrow gap in r²SCAN+rVV10 of a compound of Sb, Te, Hg or Tl can be too wide as well as too narrow.", "With spin–orbit coupling a gap in r²SCAN+rVV10 is usually too narrow, so it needn't be nearer the real one than the gap without."], "structure": {"cell": {"a": 4.543, "c": 55.94}, "sites": [["Cd", "3a", 0, 0, 0], ["Cd", "3a", 0, 0, 0.1969], ["Cd", "3a", 0, 0, 0.4015], ["Cd", "3a", 0, 0, 0.5985], ["Zn", "3a", 0, 0, 0.7997], ["Te", "3a", 0, 0, 0.1465], ["Te", "3a", 0, 0, 0.3512], ["Te", "3a", 0, 0, 0.5482], ["Te", "3a", 0, 0, 0.7526], ["Te", "3a", 0, 0, 0.9497]], "relaxed_in": "r²SCAN+rVV10", "starting_structure": "a calculated one from the Alexandria database"}, "values": {"net_doping_per_cm3": [1e+18, 1e+19, 1e+20, 1e+21], "seebeck_coefficient_microvolt_per_K": {"300 K": [420, 238, 99, 31], "600 K": [540, 345, 168, 60], "900 K": [604, 408, 221, 86]}, "seebeck_coefficient_with_scattering_by_density_of_states_microvolt_per_K": {"300 K": [323, 148, 60, 11], "600 K": [453, 262, 107, 22], "900 K": [519, 327, 151, 35]}, "seebeck_coefficient_by_axis_microvolt_per_K": {"a": {"300 K": [411, 229, 93, 29], "600 K": [532, 338, 164, 58], "900 K": [599, 403, 218, 86]}, "c": {"300 K": [474, 286, 119, 35], "600 K": [571, 374, 182, 63], "900 K": [622, 424, 231, null]}}, "conductivity_over_relaxation_time_1e18_per_ohm_m_s": {"300 K": [0.056, 0.52, 4.5, 33], "600 K": [0.046, 0.46, 4.3, 33], "900 K": [0.042, 0.42, 4.0, 32]}, "conductivity_over_relaxation_time_by_axis_1e18_per_ohm_m_s": {"a": {"300 K": [0.072, 0.67, 5.3, 38], "600 K": [0.056, 0.55, 4.9, 37], "900 K": [0.049, 0.48, 4.6, 36]}, "c": {"300 K": [0.023, 0.24, 3.0, 25], "600 K": [0.027, 0.28, 2.9, 25], "900 K": [0.028, 0.28, 2.8, null]}}, "undoped_seebeck_coefficient_microvolt_per_K": {"600 K": -731, "900 K": -489}, "undoped_seebeck_coefficient_with_scattering_by_density_of_states_microvolt_per_K": {"600 K": -1078, "900 K": -722}, "undoped_seebeck_coefficient_by_axis_microvolt_per_K": {"a": {"600 K": -681, "900 K": -469}, "c": {"600 K": -858, "900 K": -542}}, "undoped_conductivity_over_relaxation_time_1e18_per_ohm_m_s": {"600 K": 1.1e-05, "900 K": 0.0013}, "undoped_conductivity_over_relaxation_time_by_axis_1e18_per_ohm_m_s": {"a": {"600 K": 1.1e-05, "900 K": 0.0014}, "c": {"600 K": 9.1e-06, "900 K": 0.001}}, "undoped_carriers_of_each_sign_per_cm3": {"600 K": 39000000000000.0, "900 K": 5200000000000000.0}, "fermi_level_below_the_valence_band_top_eV": {"300 K": [-0.06, 0.01, 0.11, 0.4], "600 K": [-0.18, -0.06, 0.09, 0.4], "900 K": [-0.34, -0.16, 0.04, 0.38]}, "conductivity_mass_in_electron_masses": {"300 K": [0.5, 0.54, 0.63, 0.84], "600 K": [0.61, 0.62, 0.66, 0.85], "900 K": [0.67, 0.68, 0.71, 0.87]}, "seebeck_mass_in_electron_masses": {"300 K": [0.56, 0.61, 0.76, 1.0], "600 K": [0.72, 0.73, 0.78, 1.0], "900 K": [0.79, 0.79, 0.83, 1.0]}, "highest_power_factor_over_relaxation_time_1e10_W_per_m_K2_s": {"300 K": 4.5, "600 K": 13, "900 K": 24}, "doping_at_that_power_factor_per_cm3": {"300 K": 7e+19, "600 K": 2e+20, "900 K": 6e+20}, "seebeck_coefficient_at_that_power_factor_microvolt_per_K": {"300 K": 115, "600 K": 129, "900 K": 108}, "gap_of_these_bands_eV": 1.28}, "ground_state": {"method": "r²SCAN+rVV10", "program": "dft", "energy_above_hull_meV_per_atom": 14, "magnetic_order": "none"}, "notes_on_the_results": {"notes": ["The bands are r²SCAN's, corrected by a fit to HSE06's own levels at 34 k-points. Near the edges the fit misses a point that is left out of it by about 2 meV, on average.", "The bands have a gap of 1.28 eV, against a gap of 0.92 eV in r²SCAN with spin–orbit coupling.", "The sums count the calculated bands' states within 1.2 eV of the band edges, with BoltzTraP2's limit on the Fermi function's argument (fd._FD_XMAX) set to 60. For the second set, our script finds the mean squared velocity at each energy in bins of 0.005 meV, on up to eight randomly shifted k-meshes.", "BoltzTraP2 interpolated the bands from 197 k-points that symmetry leaves distinct, and misses further points near the edges by about 2 meV. The crystal's lattice planes lie up to 18.6 Å apart, so each k-point near a band edge was put on a line of 16 across the zone, at right angles to those planes. As a check, the sums were repeated with lines of half as many, and with a Fourier series that is smoother from one line to the next, each time with other random shifts. That changes the given tables of Seebeck coefficients and conductivities by 5% or less, with a coefficient's size taken as at least 86 μV/K and at most 500. Any that it changes by over 5%, or doesn't give, is null, as is an axis's coefficient wherever its conductivity is. So is any mass or power factor that rests on one, or itself changes by over 10%, or whose best doping isn't settled.", "The undoped values hang on the gap, and the coefficient above all on the assumption that electrons and holes have the same relaxation time. At 600 and 900 K they hold only for a perfect crystal, since a real one's defects can outnumber so few carriers. At 300 K so few carriers cross the gap that they aren't given."]}, "run_times": {"this_property": ["r²SCAN single point, 2 runs (10 atoms): 5 s (25 k-points) and 25 s (128 k-points) on 4 vCPUs.", "r²SCAN single point with band energies (10 atoms, 25 k-points, bands at 35 k-points): 5 s on 16 vCPUs (AMD EPYC).", "r²SCAN single point with band energies (10 atoms, 25 k-points, bands at 7 k-points): 12 s on 4 vCPUs (Intel Xeon 6975P-C).", "r²SCAN+SOC single point with band energies, 6 runs (10 atoms, 25 k-points): from 18 s (bands at 10 k-points) to 2.0 min (bands at 71 k-points) on 16 vCPUs, summing to 5.6 min.", "r²SCAN+SOC single point with band energies (10 atoms, 25 k-points, bands at 4 k-points): 56 s on 4 vCPUs (AMD EPYC).", "Gaussian-process model of a hybrid's correction to the bands, 3 runs: 1 s each on 4 vCPUs (AMD EPYC), summing to 3 s.", "HSE06+SOC single point with band energies, 4 runs (10 atoms, 16 k-points, light settings): from 2.4 min (bands at 6 k-points) to 3.1 min (bands at 9 k-points) on 32 vCPUs (AMD EPYC), summing to 11 min.", "BoltzTraP2, band interpolation and Boltzmann transport, 3 runs (10 atoms, 24 bands): from 25 s (117 irreducible k-points) to 38 s (197 irreducible k-points) on 4 vCPUs (AMD EPYC), summing to 92 s.", "Together these used 7.7 vCPU-hours."]}}